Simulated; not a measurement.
{"formula": "C16H14ClNO4", "space_group": "P-1", "property": "Bader charges", "method": {"name": "r²SCAN+rVV10, with Bader's analysis of the density", "program": "our DFT code", "known_error": "In our tests on over 100 crystals, our DFT code's and VASP's mean charges of an element differed by 0.01 e in the median, and by about 0.3 e at most, in perchlorates, where our DFT code's match a calculation with all the electrons."}, "notes": ["Sites are numbered by element in the order of the structure's list, and are given only where an element's atoms differ by 0.05 e or more.", "A Bader charge is not an oxidation state: in a salt it's usually smaller, and in an alloy it also counts how the atoms share the space.", "Our own script averages the atoms' charges, and gives any maximum of the density on a bond between two like atoms of a non-metal or metalloid to those atoms."], "caution": "The crystal's structure or ground state is in some doubt; see the notes after the results.", "structure": {"cell": {"a": 8.024, "b": 8.091, "c": 12.251, "alpha": 98.21, "beta": 91.44, "gamma": 117.36}, "sites": [["C", "2i", 0.0105, 0.2006, 0.4684], ["C", "2i", 0.0168, 0.8802, 0.652], ["C", "2i", 0.0998, 0.6454, 0.3817], ["C", "2i", 0.1272, 0.7383, 0.4907], ["C", "2i", 0.163, 0.8428, 0.903], ["C", "2i", 0.1645, 0.9071, 0.7206], ["C", "2i", 0.214, 0.7476, 0.081], ["C", "2i", 0.2249, 0.9072, 0.0246], ["C", "2i", 0.2253, 0.5813, 0.3436], ["C", "2i", 0.2445, 0.1729, 0.8734], ["C", "2i", 0.2824, 0.7681, 0.5615], ["C", "2i", 0.3131, 0.8623, 0.678], ["C", "2i", 0.335, 0.2981, 0.79], ["C", "2i", 0.3792, 0.6116, 0.4141], ["C", "2i", 0.4085, 0.7056, 0.5224], ["C", "2i", 0.411, 0.5064, 0.8365], ["H", "2i", 0.021, 0.3791, 0.6725], ["H", "2i", 0.0696, 0.6342, 0.0747], ["H", "2i", 0.1363, 0.9659, 0.0604], ["H", "2i", 0.2004, 0.5068, 0.2591], ["H", "2i", 0.2338, 0.2552, 0.7169], ["H", "2i", 0.2659, 0.8025, 0.1684], ["H", "2i", 0.2997, 0.6857, 0.0442], ["H", "2i", 0.2981, 0.536, 0.8646], ["H", "2i", 0.3672, 0.0274, 0.0364], ["H", "2i", 0.4466, 0.2656, 0.7612], ["H", "2i", 0.4739, 0.5921, 0.773], ["H", "2i", 0.4775, 0.5619, 0.3854], ["H", "2i", 0.4711, 0.2686, 0.4229], ["H", "2i", 0.4812, 0.4478, 0.094], ["O", "2i", 0.0992, 0.6795, 0.8568], ["O", "2i", 0.1449, 0.2194, 0.5276], ["O", "2i", 0.2253, 0.2289, 0.9667], ["O", "2i", 0.4544, 0.9043, 0.739], ["N", "2i", 0.1861, 0.9784, 0.8354], ["Cl", "2i", 0.1547, 0.0686, 0.3]], "relaxed_in": "r²SCAN+rVV10", "starting_structure": "a measured one from the Crystallography Open Database"}, "values": {"mean_charges_e": {"C": 0.33, "H": 0.06, "O": -1.18, "N": -1.26, "Cl": -0.15}, "charges_of_unlike_sites_e": {"C1": 1.06, "C2": 0.08, "C3": -0.01, "C4": -0.03, "C5": 1.42, "C6": 0.45, "C7": -0.01, "C8": 0.02, "C9": -0.03, "C10": 1.44, "C11": -0.04, "C12": 1.04, "C13": -0.02, "C14": -0.03, "C15": -0.01, "C16": -0.02, "H1": 0.1, "H2": 0.05, "H3": 0.08, "H4": 0.11, "H5": 0.07, "H6": 0.02, "H7": 0.01, "H8": 0.05, "H9": 0.05, "H10": 0.04, "H11": 0.01, "H12": 0.08, "H13": 0.11, "H14": 0.05, "O1": -1.21, "O2": -1.16, "O3": -1.2, "O4": -1.14}, "mean_basin_volumes_Å3": {"C": 9.1, "H": 6.4, "O": 17.5, "N": 10.9, "Cl": 27.4}}, "ground_state": {"method": "r²SCAN+rVV10", "program": "our DFT code", "energy_above_hull_meV_per_atom": 256, "magnetic_order": "none"}, "notes_on_the_results": {"notes": ["The remaining notes are on the crystal's structure and ground state.", "In our tests on crystals of molecules, so narrow a gap in r²SCAN+rVV10 was typically 25 to 40% narrower than HSE06's, which may itself be too narrow."]}, "run_times": {"this_property": ["Our DFT code, r²SCAN+rVV10 single point with Bader charges (72 atoms, 75 k-points): 68 s on 16 vCPUs (Intel Xeon)."]}}